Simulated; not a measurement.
{"formula": "CaAl2TeO6", "space_group": "C2/c", "property": "elastic stiffness", "method": {"name": "r²SCAN, from the stresses under small strains with the atoms relaxed, at 0 K", "program": "dft", "known_error": "In our tests of r²SCAN on semiconductors and insulators without moments, the bulk modulus was typically 6% from the measured one (167 crystals), and the shear modulus 4%, mostly too high (57)."}, "notes": ["The values leave out spin–orbit coupling.", "The remaining notes are on the crystal's structure and ground state.", "The gap in r²SCAN is typically 20 to 30% too narrow, by our tests."], "caution": "Some of these results are doubtful; see the notes after them.", "values": {"bulk_modulus_GPa": null, "shear_modulus_GPa": null, "young_modulus_GPa": null, "poisson_ratio": null, "elastically_stable": null, "elastic_constants_GPa": null, "density_g_per_cm3": 4.0}, "structure": {"cell": {"a": 10.32, "b": 9.212, "c": 5.808, "beta": 107.35}, "sites": [["Ca", "4e", 0, 0.1003, 0.25], ["Al", "8f", 0.2136, 0.4103, 0.2397], ["Te", "4e", 0, 0.7153, 0.25], ["O", "8f", 0.1054, 0.1307, 0.6658], ["O", "8f", 0.1179, 0.2586, 0.1002], ["O", "8f", 0.191, 0.458, 0.5154]], "relaxed_in": "r²SCAN", "starting_structure": "a calculated one from the Alexandria database"}, "ground_state": {"method": "r²SCAN", "program": "dft", "energy_above_hull_meV_per_atom": 95, "magnetic_order": "none"}, "notes_on_the_results": {"notes": ["A strain of about 1% moves atoms by up to 0.35 Å, and that cell ends about 5 meV per atom below the relaxed crystal. So the crystal is unstable, or only a small barrier keeps it from a lower structure, and there are no reliable elastic constants. Atoms of the site Ca move furthest, one of them roughly along [101], under the strain ε₅ = +1.5%, ε₆ = −1.5% (x along a and y in the plane of a and b).", "A linear fit to the stresses all the same gives, in GPa, C₁₁ = 87.2, C₁₂ = 54.8, C₁₃ = 22.6, C₂₂ = 95.7, C₂₃ = 44.0, C₃₃ = 232, C₄₄ = 24.5, C₅₅ = 41.5, C₆₆ = −89.1, C₁₅ = 21.6, C₂₅ = 13.0, C₃₅ = 38.4, C₄₆ = 95.6 (atoms relaxed under strains of about 1%, x along a and y in the plane of a and b). By those the crystal would be mechanically unstable, but such a fit can't show that it is. These numbers may be far off, and don't count as results.", "That fit includes the lower structure's stress, so its numbers aren't this crystal's."]}, "run_times": {"this_property": ["r²SCAN relaxation in a fixed cell for the elastic constants, 8 runs (20 atoms, 75 k-points): from 17 s (7 steps) to 54 s (9 steps) on 16 vCPUs (Intel Xeon), summing to 4.3 min."]}}